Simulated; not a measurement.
{"formula": "C15H11Br2MnN3", "space_group": "C2/c", "property": "Bader charges", "method": {"name": "r²SCAN+rVV10, with Bader's analysis of the density", "program": "our DFT code", "known_error": "In our tests on over 100 crystals, our DFT code's and VASP's mean charges of an element differed by 0.01 e in the median, and by about 0.3 e at most, in perchlorates, where our DFT code's match a calculation with all the electrons."}, "notes": ["Sites are numbered by element in the order of the structure's list, and are given only where an element's atoms differ by 0.05 e or more.", "A Bader charge is not an oxidation state: in a salt it's usually smaller, and in an alloy it also counts how the atoms share the space.", "Our own script averages the atoms' charges, and gives any maximum of the density on a bond between two like atoms of a non-metal or metalloid to those atoms.", "The remaining notes are on the crystal's structure and ground state.", "Without a U, the gap in r²SCAN+rVV10 of a compound with moments on an open d shell can be several times too narrow.", "r²SCAN+rVV10 can choose the wrong magnetic order, or give one to a crystal that really has none."], "caution": "The crystal's structure or ground state is in some doubt; see the notes after the results.", "structure": {"cell": {"a": 16.834, "b": 9.374, "c": 11.434, "beta": 127.38}, "sites": [["Mn", "4e", 0, 0.2458, 0.25], ["C", "4e", 0, 0.72, 0.25], ["C", "8f", 0.0496, 0.0574, 0.7105], ["C", "8f", 0.0499, 0.206, 0.707], ["C", "8f", 0.1019, 0.0348, 0.1724], ["C", "8f", 0.1362, 0.2672, 0.149], ["C", "8f", 0.1575, 0.0181, 0.6289], ["C", "8f", 0.1938, 0.2226, 0.1062], ["C", "8f", 0.2048, 0.0775, 0.0966], ["N", "4e", 0, 0.0131, 0.25], ["N", "8f", 0.0919, 0.176, 0.1819], ["H", "4e", 0, 0.6045, 0.25], ["H", "8f", 0.087, 0.2633, 0.6703], ["H", "8f", 0.124, 0.3798, 0.1551], ["H", "8f", 0.1633, 0.1317, 0.6182], ["H", "8f", 0.2275, 0.3019, 0.08], ["H", "8f", 0.2493, 0.0369, 0.0642], ["Br", "8f", 0.1251, 0.3901, 0.4733]], "relaxed_in": "r²SCAN+rVV10", "starting_structure": "a measured one from the Crystallography Open Database"}, "values": {"mean_charges_e": {"Mn": 1.38, "C": 0.2, "N": -1.36, "H": 0.1, "Br": -0.71}, "charges_of_unlike_sites_e": {"C1": -0.01, "C2": 0.54, "C3": -0.02, "C4": 0.52, "C5": 0.56, "C6": -0.02, "C7": -0.02, "C8": -0.03}, "mean_basin_volumes_Å3": {"Mn": 12.6, "C": 10.0, "N": 13.5, "H": 6.1, "Br": 42.6}}, "ground_state": {"method": "r²SCAN+rVV10", "program": "our DFT code", "energy_above_hull_meV_per_atom": 187, "magnetic_order": "antiferromagnetic", "kind_of_order_is_decided_in_this_method": false}, "notes_on_the_results": {"notes": ["The remaining notes are on the crystal's structure and ground state.", "Its volume ends 5% smaller than in the measured structure from which it began. The calculation leaves out thermal and zero-point expansion.", "The magnetic order is undecided, since the lowest states are too close to rank with confidence.", "The gap depends on the order: in r²SCAN+rVV10 and on the same k-points, another state, with a net moment of 5.0 μB per formula unit, has a gap that is 0.09 eV narrower."]}, "run_times": {"this_property": ["Our DFT code, r²SCAN+rVV10 single point with Bader charges (64 atoms, 60 k-points, spin-polarised): 2.1 min on 16 vCPUs (AMD EPYC)."]}}